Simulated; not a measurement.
{"formula": "LiGd2AsS2", "space_group": "Immm", "property": "relaxed structure and formation energy", "method": {"name": "r²SCAN", "program": "dft", "known_error": "On compounds other than oxides and halides in our tests, it missed measured formation enthalpies by 0.06 eV per atom and volumes by 1.6% on average. Its competing phases and elements may have used any of our builds. Put on one zero, their energies agreed within 0.13 meV per atom in nine of ten, but about one magnetic run in fifty ended in another state."}, "notes": ["A learned potential took the relaxation's first steps, and DFT finished it. No distortion of lower symmetry was looked for, except any that an order of spins or orbitals brings, so the crystal may be unstable against one.", "The hull is built from a list of measured and predicted phases of these elements, in the same method. Most of those were relaxed by a learned potential and then loosely by DFT, which in a few left the potential's cell as it was.", "Our list of phases has no other structure of this formula, so none was compared.", "Its gap is called direct or indirect in the zone of the magnetic cell, which is twice as large as the crystal's primitive cell and folds its bands.", "r²SCAN can choose the wrong magnetic order, or give one to a crystal that really has none."], "structure": {"cell": {"a": 4.08, "b": 5.518, "c": 12.508}, "sites": [["Li", "2a", 0, 0, 0], ["Gd", "4i", 0, 0, 0.3392], ["As", "2d", 0.5, 0, 0.5], ["S", "4j", 0.5, 0, 0.1828]], "relaxed_in": "r²SCAN", "before_relaxation": {"source": "a calculated one, made by putting other elements into a structure from the Materials Project or the Crystallography Open Database and relaxing it with the learned potential PET-OMat", "space_group": "Immm", "cell": {"a": 4.116, "b": 5.539, "c": 12.317}, "sites": [["Li", "2a", 0, 0, 0], ["Gd", "4i", 0, 0, 0.3372], ["As", "2d", 0.5, 0, 0.5], ["S", "4j", 0.5, 0, 0.1797]]}}, "values": {"formation_energy_eV_per_atom": -1.915, "energy_above_hull_meV_per_atom": 48, "cohesive_energy_eV_per_atom": 4.98, "band_gap_eV": 1.08, "gap_is_direct": false, "least_direct_gap_eV": 1.4, "density_g_per_cm3": 5.43, "volume_Å3_per_atom": 23.46, "magnetic_order": "antiferromagnetic", "kind_of_order_is_decided_in_this_method": true, "net_moment_μB_per_formula_unit": 0.0, "dimensions_of_bonding": 3, "is_polar": false, "nearest_neighbours_Å": {"Li–As": 2.76, "Gd–S": 2.77}, "neighbours": {"Li": "2 As at 2.76 Å (180° apart) and 4 S at 3.06 Å [LiAs₂S₄ octahedron, angles 83 to 97°]", "Gd": "4 S (2 at 2.77 and 2 at 2.83 Å) and 2 As at 2.86 Å [GdS₄As₂ octahedron, angles 86 to 94°]", "As": "2 Li at 2.76 Å and 4 Gd at 2.86 Å", "S": "4 Gd (2 at 2.77 and 2 at 2.83 Å) and 2 Li at 3.06 Å"}, "shortest_distances_of_other_pairs_Å": {"Li–Gd": 3.98}, "lowest_mixture_of_other_formulas": [{"formula": "LiGdS2", "space_group": "R-3m", "share_of_atoms": 0.667, "formation_energy_eV_per_atom": -2.071, "structure_is_from": "the Materials Project"}, {"formula": "GdAs", "space_group": "Fm-3m", "share_of_atoms": 0.333, "formation_energy_eV_per_atom": -1.746, "structure_is_from": "the Materials Project"}], "energy_above_that_mixture_meV_per_atom": 48}, "notes_on_the_results": {"notes": ["Through its 2 As and 4 S, Li shares edges with 2 Li and 10 Gd, and corners with 2 Li (Li–As–Li 180°) and 4 Gd. Through its 2 As and 4 S, Gd shares edges with 5 Li and 7 Gd, and corners with 2 Li and 4 Gd (Gd–S/As–Gd 169 to 180°).", "The formation energy is relative to bcc Li, ferromagnetic hcp Gd, black As (not its usual form) and orthorhombic S₈.", "At its size, the gap in r²SCAN is typically 20 to 40% too narrow, by our tests, and can be under half the real one."]}, "run_times": {"relaxation_and_ground_state": ["r²SCAN single point, 12 runs (spin-polarised): from 11 s (6 atoms, 144 k-points, light settings) to 30 s (6 atoms, 384 k-points) on 4 vCPUs (Intel Xeon), summing to 3.5 min.", "r²SCAN single point, 5 runs (12 atoms, spin-polarised): from 4 s to 13 s (both of those: 120 k-points, light settings) on 16 vCPUs, summing to 39 s.", "r²SCAN relaxation (6 atoms, 144 k-points, spin-polarised, 6 steps): 33 s on 4 vCPUs (Intel Xeon).", "r²SCAN single point with band energies, 2 runs (12 atoms, 216 k-points, spin-polarised): 17 s (bands at 11 k-points) and 26 s (bands at 64 k-points) on 16 vCPUs (Intel Xeon).", "Together these used 38 vCPU-minutes."]}}